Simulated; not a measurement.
{"formula": "Tl2CdSe4", "space_group": "I-4", "property": "spin–orbit splittings at the band edges", "method": {"name": "r²SCAN with spin–orbit coupling", "program": "dft", "known_error": "In our tests on 11 semiconductors with no atom heavier than tellurium, r²SCAN's split-off energies were typically 5% under the measured ones (in Carrier and Wei, arXiv:cond-mat/0403409), while its gaps are usually too narrow, and its spin splittings have had only one test against measurement (Sakano et al., arXiv:1205.3005)."}, "notes": ["The bands, and so the gap, were made self-consistent with spin–orbit coupling, with no atom moved.", "The remaining notes are on the crystal's structure and ground state.", "With spin–orbit coupling a gap in r²SCAN+rVV10 is usually too narrow, so it needn't be nearer the real one than the gap without."], "caution": "Some of these results are doubtful; see the notes after them.", "structure": {"cell": {"a": 5.884, "c": 11.841}, "sites": [["Tl", "2a", 0, 0, 0], ["Tl", "2c", 0, 0.5, 0.25], ["Cd", "2b", 0, 0, 0.5], ["Se", "8g", 0.2182, 0.2795, 0.6384]], "relaxed_in": "r²SCAN+rVV10", "starting_structure": "a calculated one from the Open Quantum Materials Database"}, "values": {"r²SCAN_gap_without_the_coupling_eV": 0.52, "r²SCAN_gap_with_the_coupling_eV": 0.4, "valence_top_at": "Γ", "conduction_bottom_at": "Γ", "valence_split_off_energy_eV": 0.35, "valence_spin_splitting_meV": 0, "valence_spin_splitting_coefficient_α_eV_Å": 0.36, "conduction_spin_splitting_meV": 0, "conduction_spin_splitting_coefficient_α_eV_Å": 0.37}, "measured": ["Measured: band gap 0.84 eV (thiogallate type)."], "ground_state": {"method": "r²SCAN+rVV10", "program": "dft", "energy_above_hull_meV_per_atom": 42, "magnetic_order": "none"}, "notes_on_the_results": {"notes": ["r²SCAN's gap with the coupling, 0.40 eV, is well under HSE06's with spin–orbit coupling, 0.76, which can make the spin splittings many times too large.", "Without the coupling, the valence edge at Γ has three levels within 163 meV. With it, the second pair of levels there lies 109 meV lower than the first, and the third 433 meV lower. That fits one threefold level which the crystal field has split, with a split-off energy of 351 meV, though the levels' orbitals weren't examined.", "Without the coupling, the conduction edge isn't a threefold level that lies clear of the other bands, so it gets no split-off energy.", "Spins at the valence edge: the band's two branches lie within 1 meV of each other. Near Γ they part by 2αk, with a linear coefficient α of 0.36 eV Å across [0 0 1] and next to nothing along it. The two branches carry next to no spin.", "Spins at the conduction edge: the band's two branches lie within 1 meV of each other. Near Γ they part by 2αk, with a linear coefficient α of 0.37 eV Å across [0 0 1] and next to nothing along it. The spins turn the opposite way to k as k goes round the point, in Dresselhaus's pattern. Their component along any one axis makes up at most 50% of their squared length, with each direction of k weighted by its splitting squared. Rashba's pattern makes up 0% of the spins' squared length, with the same weights.", "The remaining notes are on the crystal's structure and ground state.", "In r²SCAN+rVV10, a gap as narrow as this crystal's is often half the real one, or less."]}, "run_times": {"this_property": ["r²SCAN single point, 2 runs (7 atoms): 8 s (4×4×4 k-mesh) and 16 s (200 k-points) on 4 vCPUs (Intel Xeon).", "r²SCAN single point with band energies, 2 runs (7 atoms, 128 k-points): 15 s (bands at 3 k-points) and 39 s (bands at 97 k-points) on 4 vCPUs (Intel Xeon).", "r²SCAN+SOC single point with band energies (7 atoms, 75 k-points, with a search for the band edges over many further k-points): 50 s on 16 vCPUs (Intel Xeon).", "Together these used 19 vCPU-minutes."]}}